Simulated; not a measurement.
{"formula": "C6I2F4", "space_group": "P2_1/c", "property": "electric field gradients and quadrupole couplings", "method": {"name": "r²SCAN+rVV10", "program": "dft", "known_error": "In our tests on 74 crystals, 83 quadrupole couplings of various elements lay typically 10% from the measured ones, and within 25% four times in five, though small ones can be far off."}, "notes": ["The gradients are for atoms at rest. Vzz is the tensor's principal value of largest size. A coupling is the size of eQVzz/h, for the isotope's tabulated quadrupole moment Q (Stone, IAEA, INDC(NDS)-0833, 2021). A site's number counts its element's sites in the structure's order.", "Spin–orbit coupling is left out, which can move the gradients at and beside I. In our tests it moved some heavy elements' by next to nothing, and Bi's in Bi₂Se₃ by over half.", "The remaining notes are on the crystal's structure and ground state.", "In a crystal of molecules, the gap in r²SCAN+rVV10 was typically 35 to 45% narrower than by G₀W₀ in our tests."], "caution": "Some of these results are doubtful; see the notes after them.", "values": {"sites": {"C1": {"Vzz_1e21_V_per_m2": 3.86, "asymmetry": 0.56}, "C2": {"Vzz_1e21_V_per_m2": 1.76, "asymmetry": 0.94}, "C3": {"Vzz_1e21_V_per_m2": 3.97, "asymmetry": 0.53}, "I": {"Vzz_1e21_V_per_m2": 126, "asymmetry": 0.15, "Vzz_axis": "towards a neighbouring C", "isotope": "127I", "quadrupole_coupling_size_MHz": 2098, "highest_NQR_line_MHz": 627}, "F1": {"Vzz_1e21_V_per_m2": 28.7, "asymmetry": 0.14}, "F2": {"Vzz_1e21_V_per_m2": 28.7, "asymmetry": 0.14}}}, "structure": {"cell": {"a": 6.123, "b": 11.517, "c": 5.654, "beta": 95}, "sites": [["C", "4e", 0.08, 0.1013, 0.1056], ["C", "4e", 0.1156, 0.5555, 0.3282], ["C", "4e", 0.1937, 0.0465, 0.9358], ["I", "4e", 0.2818, 0.6359, 0.069], ["F", "4e", 0.1638, 0.1979, 0.2063], ["F", "4e", 0.3801, 0.0942, 0.877]], "relaxed_in": "r²SCAN+rVV10", "starting_structure": "a measured one from the Crystallography Open Database"}, "ground_state": {"method": "r²SCAN+rVV10", "program": "dft", "energy_above_hull_meV_per_atom": 348, "magnetic_order": "none"}, "notes_on_the_results": {"notes": ["Among the atoms of I, Vzz lies along 2 different directions.", "By Löwdin's projections, I's p orbital along the axis of Vzz holds 1.02 electrons, and the two across it 1.94 each on average. These counts move charge from anions to cations, so they compare only between sites with like neighbours, and to about 0.03 electron. In our tests such counts followed large changes of a gradient, but not always those of about 10%.", "Where the asymmetry is near 1, Vzz's sign and axis say little."]}, "run_times": {"this_property": ["r²SCAN+rVV10 single point with electric field gradients (24 atoms, 108 k-points): 7 s on 16 vCPUs (AMD EPYC).", "r²SCAN+rVV10 single point (24 atoms, 108 k-points): 14 s on 16 vCPUs (AMD EPYC).", "Together these used 5.6 vCPU-minutes."]}}